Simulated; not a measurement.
{"formula": "Ra3Co2H12", "space_group": "P-3m1", "property": "refractive index and optical absorption", "method": {"name": "r²SCAN by independent particles, moved to HSE06's gap, without excitons, local fields, phonons or spin–orbit coupling", "program": "dft"}, "notes": ["The onsets share the error of HSE06's gap. In our tests on eight compounds of Cr, Fe, Co or Ni without moments, HSE06's gap was always wider than the measured one, by 0.5 to 2.3 eV, about as much as it lay above plain r²SCAN's.", "The remaining notes are on the crystal's structure and ground state.", "Nearly all the compounds of Ra from which the hull is built are copies of like elements' compounds, so a missing competing phase is likelier than usual.", "The gap in r²SCAN is typically 20 to 30% too narrow, by our tests."], "caution": "Some of these results are doubtful; see the notes after them.", "structure": {"cell": {"a": 5.491, "c": 8.814}, "sites": [["Ra", "1a", 0, 0, 0], ["Ra", "2d", "1/3", "2/3", 0.3571], ["Co", "2d", "1/3", "2/3", 0.7621], ["H", "6i", 0.1973, 0.8027, 0.6627], ["H", "6i", 0.4616, 0.5384, 0.8667]], "relaxed_in": "r²SCAN", "starting_structure": "a guess, made by putting other elements into another crystal's structure, with its cell estimated from like compounds, by learned potentials and a fit to DFT's volumes"}, "values": {"refractive_index_at_long_wavelengths": 1.9, "electronic_permittivity": 3.63, "refractive_index_at_589_nm": 1.95, "refractive_index_at_589_nm_by_polarisation": {"across c": 1.95, "along c": 1.94}, "birefringence_at_long_wavelengths": 0.01, "birefringence_at_589_nm": 0.01, "abbe_number": 31, "onset_of_direct_absorption_at_1_per_μm_eV": 4.31, "onset_above_band_gap_eV": 0.17, "onset_of_direct_absorption_at_10_per_μm_eV": 5.6, "direct_absorption_at_589_nm_per_μm": 0, "efficiency_of_an_ideal_solar_cell_0.5_μm_thick_by_direct_absorption_percent": 0.0}, "ground_state": {"method": "r²SCAN", "program": "dft", "energy_above_hull_meV_per_atom": 0, "magnetic_order": "none"}, "notes_on_the_results": {"notes": ["The shift to HSE06's gap, of 1.81 eV, is probably set by d or f levels. It would then be false for the other transitions, and this spectrum far from the real one.", "Every transition is moved up by 1.81 eV, which makes the least direct gap 4.26 eV, as in HSE06. The band gap in HSE06 is 4.14 eV, and without phonons nothing is absorbed between the two.", "The transition across r²SCAN's least direct gap, at K, is weak: its Kane energy 2|p|²/m is 0.02 eV, as a mean over polarisations (0.04 across c and 0.00 along c). That is summed over the 3 transitions within about 0.03 eV of the lowest. The first transition at that point whose mean Kane energy is 1 eV or more lies 2.03 eV higher.", "The polarisations' onsets lie close together: their spread, from where one reaches 1 per μm to where all do, is 0.03 eV.", "Up to 11 eV, the mean ε₂, smoothed by 0.1 eV, has peaks of 4.7 at 6.5 eV, 4.7 at 7.1 eV, 3.9 at 7.9 eV and 4.5 at 9.6 eV.", "Spin–orbit coupling, which is left out, narrows the least direct gap by 0.12 eV, and may move the onsets by as much.", "If this gap lies between the filled and the empty d levels of Co, HSE06 may overstate it, since in pyrite it sets such levels over 1 eV farther apart than GW does (Zhang and Jiang, 2021, Front. Chem. 9, 747972). The onsets would then be too high, and the index too low."], "on_the_method": {"known_error": "In our test on pyrite, in which so large a shift was set by d levels, this method put the edge of absorption over 1 eV too high."}}, "run_times": {"this_property": ["HSE06 single point with band energies (17 atoms, 75 k-points, bands at 5 k-points): 51 s on 16 vCPUs (Intel Xeon).", "r²SCAN single point with independent-particle optics, 2 runs (17 atoms, 100 k-points): 10 s (1 k-point for the optics, 50 empty bands) and 9.0 min (76 empty bands, k·p interpolation between the k-points) on 4 vCPUs.", "Together these used 50 vCPU-minutes."]}}